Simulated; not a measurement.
{"formula": "Y3Co8Al", "space_group": "R3m", "property": "magnetocrystalline anisotropy and orbital moments", "method": {"name": "r²SCAN with spin–orbit coupling, in the projected form, by second variation, summed by tetrahedra, without the spins' canting", "program": "dft", "known_error": "On 20 ferromagnetic metals in our tests, given their measured structures and orders, it had the measured easy direction for 16 and the anisotropy constant within a factor of two for 10, but another order can reverse its sign. r²SCAN has no unique form for spins that can tilt. On 60 random magnets with small cells, in the DFT code but with smearing, older PAW data and coarser k-meshes, the spin–orbit part in its multicollinear form, which we trust less, differed from the projected form's by a median of 21%, and had the other sign for 6."}, "notes": ["The anisotropy field is 2K/M, the magnetic hardness is √(K/μ₀M²), and the bound on the energy product is for a coercivity as large as that field.", "The anisotropy is for 0 K, and includes the dipolar energy. We haven't tested the orbital moments against measurements.", "An element's sites are numbered as they come in the structure.", "The remaining notes are on the crystal's structure and ground state.", "r²SCAN puts the magnetic metals Cr, Fe and Co too low in energy beside many of their compounds, so one that has been made can seem unstable, most of all where that element is among its competing phases.", "r²SCAN can give a metal moments that are too large, or that the real one lacks, and can choose the wrong order."], "structure": {"cell": {"a": 5.004, "c": 24.53}, "sites": [["Y", "3a", 0, 0, 0], ["Y", "3a", 0, 0, 0.1284], ["Y", "3a", 0, 0, 0.5083], ["Co", "3a", 0, 0, 0.3123], ["Co", "3a", 0, 0, 0.8157], ["Co", "9b", 0.1622, 0.8378, 0.9014], ["Co", "9b", 0.168, 0.832, 0.3957], ["Al", "3a", 0, 0, 0.6301]], "relaxed_in": "r²SCAN", "starting_structure": "a calculated one from the Alexandria database"}, "values": {"anisotropy_constant_MJ_per_m3": 0.64, "anisotropy_energy_meV_per_magnetic_atom": 0.089, "easy_axis": "c", "direction_is_clear_of_the_k_point_error": true, "anisotropy_field_T": 2.3, "magnetic_hardness_parameter": 1.29, "bound_on_the_energy_product_kJ_per_m3": 97, "spin_magnetisation_T": 0.7, "orbital_moments_μB": {"spins along c": {"Y1": -0.014, "Y2": -0.012, "Y3": -0.014, "Co1": 0.091, "Co2": 0.091, "Co3": 0.087, "Co4": 0.088, "Al": -0.005}, "spins along a": {"Y1": -0.013, "Y2": -0.013, "Y3": -0.015, "Co1": 0.079, "Co2": 0.084, "Co3": 0.082, "Co4": 0.086, "Al": -0.005}}}, "ground_state": {"method": "r²SCAN", "program": "dft", "energy_above_hull_meV_per_atom": 87, "magnetic_order": "ferromagnetic"}, "notes_on_the_results": {"notes": ["Spin–orbit coupling is added to the collinear state by second variation. In r²SCAN the spin moments within atomic spheres are Y1 −0.23, Y2 −0.31, Y3 −0.25, Co1 1.78, Co2 1.54, Co3 1.64, Co4 1.70 μB. The magnetic atoms are taken to be those of Co1, Co2, Co3 and Co4.", "The easy axis is c. Spins at right angles to it, along a, cost 0.089 meV per magnetic atom more, so K = 0.64 MJ/m³, to within about 0.03 from the k-points and how they are summed.", "In meV per magnetic atom, the energy along a less that along c is made of +0.086 from spin–orbit coupling in second variation with smearing, +0.003 from removing the smearing and +0.000 from the dipolar fields between the atoms (without a sample's shape). Half the change in each element's spin–orbit energy is Y +0.006, Co +0.077, Al +0.000. That splits what two elements cause together equally between them, and would add up to the first part if second order were exact.", "Orbital moments are means over a site's atoms, projected on orthogonalised (Löwdin) atomic orbitals, in second variation, and positive where parallel to the atom's spin.", "The dipolar part is summed over the spin density of the run without spin–orbit coupling. It leaves out each atom's field on itself, taking an atom to be all the points that lie nearest to it.", "In its projected form, r²SCAN sees the spin density only along the direction that is being tested, so a tilt of the spins away from that direction has no exchange field. Symmetry lets the spins cant when they lie along some of these directions. The projected form leaves out the energy of that canting, which can exceed the whole anisotropy, and reverse its sign.", "The finest k-mesh has 6,912 points. The directions' energies are summed on it by tetrahedra, which have no smearing but converge more slowly with the k-mesh. The density, the spin and orbital moments and the elements' shares have a Gaussian smearing of 0.1 eV. The PAW data and the cutoff, of 561 eV, are the defaults of the DFT code."]}, "run_times": {"this_property": ["r²SCAN single point (12 atoms, 256 k-points, spin-polarised): 70 s on 4 vCPUs (Intel Xeon).", "NumPy and SciPy, dipolar sum over the spin density: 8 s on 4 vCPUs (Intel Xeon).", "r²SCAN single point with force-theorem magnetic anisotropy, continued from the converged state, 2 runs (12 atoms, 256 k-points, spin-polarised): 8.2 min (2,048-point k-mesh for the non-self-consistent bands) and 25 min (6,912-point k-mesh for the non-self-consistent bands) on 4 vCPUs (Intel Xeon).", "Together these used 2.3 vCPU-hours."]}}